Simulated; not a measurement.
{"formula": "Hf2Pt2AlBi", "space_group": "I-42d", "property": "electronic permittivity and Born charges", "method": {"name": "HSE06 perturbation theory, with the ions held, on the structure from r²SCAN", "program": "dft", "known_error": "In our tests of HSE06 on 19 crystals without moments, the electronic permittivity was typically 2% from the measured one, and at worst 35% too low."}, "notes": ["The structure's stability wasn't tested in HSE06.", "The values leave out spin–orbit coupling.", "The remaining notes are on the crystal's structure and ground state.", "In an intermetallic compound, boride, carbide or silicide of a transition metal, the gap in r²SCAN can be too wide as well as too narrow.", "With spin–orbit coupling a gap in r²SCAN is usually too narrow, so it needn't be nearer the real one than the gap without."], "caution": "Some of these results are doubtful; see the notes after them.", "values": {"electronic_permittivity": null, "refractive_index": null, "principal_refractive_indices": null, "birefringence": null, "reflectance_below_the_gap": null, "electronic_polarisability_Å3_per_formula_unit": null, "electronic_permittivity_tensor": null, "born_charges_e": null}, "structure": {"cell": {"a": 6.335, "c": 12.632}, "sites": [["Hf", "8c", 0, 0, 0.245], ["Pt", "8d", 0.2301, 0.25, 0.125], ["Al", "4a", 0, 0, 0], ["Bi", "4b", 0, 0, 0.5]], "relaxed_in": "r²SCAN", "starting_structure": "a calculated one from the Open Quantum Materials Database"}, "ground_state": {"method": "r²SCAN", "program": "dft", "energy_above_hull_meV_per_atom": 0, "magnetic_order": "none"}, "notes_on_the_results": {"notes": ["Those differ slightly, which adds to the error of any difference between the runs, and can by itself fail a check.", "The numbers that follow are only as calculated, and are too unsure to count as results. The response to a field didn't converge with the k-points of our usual mesh, and no finer one was run.", "Electronic permittivity ε∞, with the ions held: 14.89 in the plane of a and b and 15.01 along c, with a mean of 14.93. Well below the gap and above the vibrations, the mean gives a refractive index of 3.864, and the birefringence is 0.016, with the higher index for a field along c.", "Born charges in e, as means over directions: Hf +2.61 (principal values +2.10, +2.62 and +3.12), Pt −3.89 (principal values −4.54, −3.89 and −3.23), Al +1.63, Bi +0.91.", "Where the gap without exact exchange is narrow or closed, as it is here, HSE06's electronic permittivity can be far off."]}, "run_times": {"this_property": ["HSE06 single point (12 atoms, 32 k-points): 45 s on 16 vCPUs (Intel Xeon).", "HSE06 DFPT permittivity and Born charges with their ground state (12 atoms, 32 k-points): 6.3 min on 32 vCPUs (AMD EPYC).", "r²SCAN DFPT permittivity and Born charges with their ground state (12 atoms, 32 k-points): 9.2 min on 4 vCPUs (Intel Xeon).", "r²SCAN DFPT permittivity and Born charges with their ground state (12 atoms, 5×5×5 k-mesh, further k-points of its own for the field's response): 1.7 min on 16 vCPUs (Intel Xeon).", "Together these used 4.7 vCPU-hours."]}}